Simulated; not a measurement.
{"formula": "Ba2GdRuO6", "space_group": "Fm-3m", "property": "effective masses", "method": {"name": "r²SCAN without spin–orbit coupling or phonons, as the bare bands' conductivity masses, averaged over each edge's carriers at 300 K", "program": "The DFT code and BoltzTraP2 26.3.1", "known_error": "We have no test on magnets, whose masses depend strongly on the functional."}, "notes": ["The distance to the next band is the least at one k-point, among the states within 0.1 eV of the edge.", "The masses are averaged over magnetic domains.", "Spin–orbit coupling on its heavy atoms can change the masses markedly.", "The moments are held in their order, which a real crystal may have lost at 300 K. Another order, even of nearly the same energy, can halve or double a heavy mass.", "The remaining notes are on the crystal's structure and ground state.", "r²SCAN can choose the wrong magnetic order, or give one to a crystal that really has none."], "caution": "Some of these results are doubtful; see the notes after them.", "values": {"electron_mass_mₑ": 0.76, "electron_density_of_states_mass_mₑ": 1.4, "effective_density_of_conduction_states_at_300_K_per_cm3": 4e+19, "distance_to_the_next_conduction_band_of_its_spin_eV": 0.54, "hole_mass_mₑ": 2.4, "hole_density_of_states_mass_mₑ": 3.2, "effective_density_of_valence_states_at_300_K_per_cm3": 1.4e+20, "distance_to_the_next_valence_band_of_its_spin_eV": 0.22}, "structure": {"cell": {"a": 8.405}, "sites": [["Ba", "8c", 0.25, 0.25, 0.25], ["Gd", "4a", 0, 0, 0], ["Ru", "4b", 0.5, 0.5, 0.5], ["O", "24e", 0.2675, 0, 0]], "relaxed_in": "r²SCAN", "starting_structure": "a calculated one from the Materials Project"}, "ground_state": {"method": "r²SCAN", "program": "dft", "energy_above_hull_meV_per_atom": 0, "magnetic_order": "antiferromagnetic"}, "notes_on_the_results": {"notes": ["The gap of these bands, 0.93 eV, is well under HSE06's, 2.19, so their edges may be other states than the real ones, or have other shapes.", "The magnetic cell is twice as large as the crystal's primitive cell. That folds the bands, so the next band can be the same one, brought from another wavevector.", "The remaining notes are on the crystal's structure and ground state.", "The crystal's relaxation began in space group C2/m with 10 atoms in the primitive cell, and ended within 0.03 Å of the higher symmetry of space group Fm-3m.", "Without a U, the gap in r²SCAN of a compound with moments on an open d shell can be several times too narrow.", "The ground state leaves out spin–orbit coupling, which is strong on Ru, and can change or remove the moments, and with them the order and any gap."]}, "run_times": {"this_property": ["r²SCAN single point with band energies, 5 runs (20 atoms, 140 k-points, spin-polarised): from 76 s (bands at 304 k-points) to 2.3 min (bands at 320 k-points) on 16 vCPUs (Intel Xeon), summing to 8.8 min.", "BoltzTraP2, band interpolation and Boltzmann transport (20 atoms, 8 bands, 627 irreducible k-points): 13 s on 4 vCPUs (AMD EPYC).", "Together these used 2.3 vCPU-hours."]}}